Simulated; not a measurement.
{"formula": "BaLaAu4", "space_group": "I-4m2", "property": "plasma frequency and Fermi velocity", "method": {"name": "r²SCAN", "program": "The DFT code and BoltzTraP2 26.3.1", "known_error": "In our tests on 28 metals, its plasma frequencies missed the measured ones by 13% in the median and were mostly too high, most of all in the magnets Fe and FeSn, at 1.7 and 2.6 times the measured."}, "notes": ["BoltzTraP2 interpolated the bands from 335 irreducible k-points. The sums over the Fermi surface are at 300 K, without spin–orbit coupling. The plasma frequency is Drude's, unscreened. All electrons are taken to have one mean free path λ, which isn't calculated. Correlations that make electrons heavier are left out."], "structure": {"cell": {"a": 4.265, "c": 17.796}, "sites": [["Ba", "2a", 0, 0, 0], ["La", "2c", 0, 0.5, 0.25], ["Au", "4e", 0, 0, 0.4214], ["Au", "4f", 0, 0.5, 0.6739]], "relaxed_in": "r²SCAN", "starting_structure": "a calculated one from the Alexandria database"}, "values": {"plasma_frequency_eV": 3.41, "rms_fermi_velocity_1e5_m_per_s": 4.6, "resistivity_times_mean_free_path_1e-16_ohm_m2": 21.3, "lowest_plasma_frequency_eV": 3.21, "highest_plasma_frequency_eV": 3.78, "resistivity_times_mean_free_path_along_best_axis_1e-16_ohm_m2": 18.1, "resistivity_times_mean_free_path_along_worst_axis_1e-16_ohm_m2": 23.3}, "ground_state": {"method": "r²SCAN", "program": "dft", "energy_above_hull_meV_per_atom": 82, "magnetic_order": "none"}, "notes_on_the_results": {"notes": ["The plasma frequency is 3.21 eV in the ab plane and 3.78 along c, with a root mean square of 3.41. On their own k-mesh, these sums have 0.57 states per eV and atom at the Fermi level.", "The resistivity times λ is 23.3 × 10⁻¹⁶ Ω m² in the ab plane and 18.1 along c, with a harmonic mean of 21.3.", "The remaining notes are on the crystal's structure and ground state.", "The crystal lies 82 meV per atom above another structure of this formula, one built by analogy with a form of BaCaAu₄, in space group P6/mmm."]}, "run_times": {"this_property": ["r²SCAN single point with band energies, 2 runs (6 atoms, 243 k-points): 30 s (bands at 60 k-points) and 34 s (bands at 157 k-points) on 4 vCPUs (Intel Xeon).", "r²SCAN single point with band energies, 3 runs (6 atoms, 243 k-points): from 14 s (bands at 335 k-points) to 20 s (bands at 320 k-points) on 16 vCPUs (Intel Xeon), summing to 51 s.", "BoltzTraP2, band interpolation and Boltzmann transport, 3 runs (6 atoms): from 4 s (5 bands, 157 irreducible k-points) to 5 s (5 bands, 60 irreducible k-points) on 4 vCPUs (AMD EPYC), summing to 13 s.", "Together these used 19 vCPU-minutes."]}}